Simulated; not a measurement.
{"formula": "Pb5I2F8", "space_group": "R3m", "property": "Raman spectrum", "method": {"name": "harmonic modes at Γ, from force constants by displacements in r²SCAN+rVV10, and Born charges and Raman tensors by perturbation theory in r²SCAN, with Placzek's formula for a powder's areas at 532 nm and 300 K, off resonance", "program": "The DFT code, with our own scripts for the modes, their symmetries and their areas", "known_error": "In our tests on 40 insulators, half of 110 measured Raman lines were met within 1.4%, and nine in ten within 7%; none of those crystals had an imaginary mode at Γ."}, "notes": ["Strongest means of largest area. Widths aren't calculated, and a narrow line may stand taller.", "A mode whose frequency is imaginary or zero has no Raman strength.", "Only a few kinds of bond are examined in naming a mode's motion, so it may also stretch others.", "A negative frequency is an imaginary one.", "The vibrations are calculated without spin–orbit coupling, which can shift them with such heavy atoms.", "Stability away from Γ wasn't calculated.", "The remaining notes are on the crystal's structure and ground state.", "Without spin–orbit coupling, the gap in r²SCAN+rVV10 of a halide of Tl or Pb is typically about 10% too narrow.", "With spin–orbit coupling a gap in r²SCAN+rVV10 is usually too narrow, so it needn't be nearer the real one than the gap without."], "caution": "The crystal's structure or ground state is in some doubt; see the notes after the results.", "values": {"lines_allowed_by_symmetry": 28, "strongest_line_cm-1": null, "strongest_line_percent_of_area": null, "strongest_line_efficiency_1e-9_per_cm_per_sr": null, "total_efficiency_1e-9_per_cm_per_sr": null, "lines": [{"frequency_cm-1": -32, "symmetry": "E", "area_percent_of_strongest": null, "kinetic_energy_and_motion": "F 57%, Pb 39%; stretches Pb–F"}, {"frequency_cm-1": 13, "symmetry": "E", "area_percent_of_strongest": null, "kinetic_energy_and_motion": "Pb 85%"}, {"frequency_cm-1": 30, "symmetry": "E", "area_percent_of_strongest": null, "kinetic_energy_and_motion": "Pb 58%, I 33%"}, {"frequency_cm-1": 37, "symmetry": "E", "area_percent_of_strongest": null, "kinetic_energy_and_motion": "F 59%, I 22%, Pb 19%"}, {"frequency_cm-1": 43, "symmetry": "A1", "area_percent_of_strongest": null, "kinetic_energy_and_motion": "Pb 80%"}, {"frequency_cm-1": 45, "symmetry": "E", "area_percent_of_strongest": null, "kinetic_energy_and_motion": "Pb 97%"}, {"frequency_cm-1": 48, "symmetry": "E", "area_percent_of_strongest": null, "kinetic_energy_and_motion": "Pb 84%"}, {"frequency_cm-1": 52, "symmetry": "A1", "area_percent_of_strongest": null, "kinetic_energy_and_motion": "Pb 53%, I 38%"}, {"frequency_cm-1": 64, "symmetry": "E", "area_percent_of_strongest": null, "kinetic_energy_and_motion": "I 63%, Pb 31%"}, {"frequency_cm-1": 72, "symmetry": "E", "area_percent_of_strongest": null, "kinetic_energy_and_motion": "I 52%, F 43%"}, {"frequency_cm-1": 76, "symmetry": "A1", "area_percent_of_strongest": null, "kinetic_energy_and_motion": "I 58%, Pb 38%"}, {"frequency_cm-1": 102, "symmetry": "A1", "area_percent_of_strongest": null, "kinetic_energy_and_motion": "Pb 62%, I 32%"}, {"frequency_cm-1": 120, "symmetry": "A1", "area_percent_of_strongest": null, "kinetic_energy_and_motion": "Pb 87%"}, {"frequency_cm-1": 122, "symmetry": "E", "area_percent_of_strongest": null, "kinetic_energy_and_motion": "F 96%"}, {"frequency_cm-1": 126, "symmetry": "A1", "area_percent_of_strongest": null, "kinetic_energy_and_motion": "Pb 68%, I 29%"}, {"frequency_cm-1": 154, "symmetry": "A1", "area_percent_of_strongest": null, "kinetic_energy_and_motion": "F 94%; stretches Pb–F"}, {"frequency_cm-1": 159, "symmetry": "A1", "area_percent_of_strongest": null, "kinetic_energy_and_motion": "F 99%"}, {"frequency_cm-1": 172, "symmetry": "E", "area_percent_of_strongest": null, "kinetic_energy_and_motion": "F 97%; stretches Pb–F"}, {"frequency_cm-1": 177, "symmetry": "A1", "area_percent_of_strongest": null, "kinetic_energy_and_motion": "F 88%"}, {"frequency_cm-1": 201, "symmetry": "A1", "area_percent_of_strongest": null, "kinetic_energy_and_motion": "F 97%"}, {"frequency_cm-1": 212, "symmetry": "A1", "area_percent_of_strongest": null, "kinetic_energy_and_motion": "F 99%; stretches Pb–F"}, {"frequency_cm-1": 248, "symmetry": "E", "area_percent_of_strongest": null, "kinetic_energy_and_motion": "F 99%; stretches Pb–F"}, {"frequency_cm-1": 252, "symmetry": "A1", "area_percent_of_strongest": null, "kinetic_energy_and_motion": "F 93%; stretches Pb–F"}, {"frequency_cm-1": 261, "symmetry": "E", "area_percent_of_strongest": null, "kinetic_energy_and_motion": "F 99%; stretches Pb–F"}, {"frequency_cm-1": 306, "symmetry": "E", "area_percent_of_strongest": null, "kinetic_energy_and_motion": "F 99%; stretches Pb–F"}, {"frequency_cm-1": 320, "symmetry": "E", "area_percent_of_strongest": null, "kinetic_energy_and_motion": "F 99%; stretches Pb–F"}, {"frequency_cm-1": 331, "symmetry": "A1", "area_percent_of_strongest": null, "kinetic_energy_and_motion": "F 88%; stretches Pb–F"}, {"frequency_cm-1": 387, "symmetry": "A1", "area_percent_of_strongest": null, "kinetic_energy_and_motion": "F 93%; stretches Pb–F"}], "optical_modes_by_where_symmetry_allows_them": {"Raman and infrared": "14A1 + 14E"}, "mean_electronic_permittivity": 4.42}, "structure": {"cell": {"a": 4.266, "c": 56.711}, "sites": [["Pb", "3a", 0, 0, 0], ["Pb", "3a", 0, 0, 0.0868], ["Pb", "3a", 0, 0, 0.2721], ["Pb", "3a", 0, 0, 0.4694], ["Pb", "3a", 0, 0, 0.5562], ["I", "3a", 0, 0, 0.7072], ["I", "3a", 0, 0, 0.8431], ["F", "3a", 0, 0, 0.1287], ["F", "3a", 0, 0, 0.2283], ["F", "3a", 0, 0, 0.3233], ["F", "3a", 0, 0, 0.4242], ["F", "3a", 0, 0, 0.5985], ["F", "3a", 0, 0, 0.7753], ["F", "3a", 0, 0, 0.9096], ["F", "3a", 0, 0, 0.9601]], "relaxed_in": "r²SCAN+rVV10", "starting_structure": "a calculated one from the Materials Project"}, "ground_state": {"method": "r²SCAN+rVV10", "program": "dft", "energy_above_hull_meV_per_atom": 48, "magnetic_order": "none"}, "notes_on_the_results": {"notes": ["Its lines under 50 cm⁻¹ aren't counted among the strongest, in the shares or in the efficiencies. They lie close to the laser's own line, and their areas go nearly as the inverse square of an unsure frequency. As calculated, and in percent of the strongest line above 50 cm⁻¹, those areas are 21 at 13, 42 at 30, 6 at 37, 4 at 43, 7 at 45 and 31 at 48 cm⁻¹.", "By the unsettled areas, the line of largest area above 50 cm⁻¹, at 64 cm⁻¹ and of symmetry E, has an efficiency of 408 × 10⁻⁹ per cm and steradian, and 50% of the area of all the transverse lines above 50 cm⁻¹. Together, they have 818 × 10⁻⁹ per cm and steradian.", "No strongest line or area counts as a value, since the structure is unstable as calculated.", "For the three strongest lines above 50 cm⁻¹ by the unsettled areas, the sites with at least 15% of the kinetic energy are: I1 (45%), Pb1 (23%) and I2 (19%) in the E line at 64 cm⁻¹; I2 (57%) and Pb2 (21%) in the A1 line at 76 cm⁻¹; I1 (38%) and Pb1 (23%) in the A1 line at 52 cm⁻¹. An element's sites are numbered in the structure's order.", "An imaginary frequency means that in r²SCAN+rVV10 the crystal would distort along that vibration. Moving the atoms along the vibration at 32i cm⁻¹ would lower the space group to Cm, or further, depending on how its components are combined.", "Polar modes are given at their transverse frequencies, with only the Raman area that is scattered within about 15 cm⁻¹ of those. Their longitudinal and oblique waves scatter at other frequencies, up to 402 cm⁻¹, and are left out of the lines, the total and the shares.", "The remaining notes are on the crystal's structure and ground state.", "The crystal's strongest bonds, judged by their lengths, formed layers before its relaxation, and now form a three-dimensional network."]}, "run_times": {"this_property": ["r²SCAN+rVV10 finite-difference Γ-point phonons with their ground state (15 atoms, 49 k-points): 86 s on 16 vCPUs (AMD EPYC).", "r²SCAN DFPT permittivity and Born charges with their ground state (15 atoms, 49 k-points, further k-points of its own for the field's response): 31 s on 16 vCPUs (AMD EPYC).", "r²SCAN DFPT Raman tensors and χ⁽²⁾ with their ground state (15 atoms, 16 k-points, 128-point k-mesh for the density and further k-points of its own for the field's response): 3.4 min on 16 vCPUs (Intel Xeon).", "Together these used 86 vCPU-minutes."]}}